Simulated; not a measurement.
{"material": "amorphous SiO₂/largely crystalline HfO₂ with an oxide layer of 75% Tl and 25% Lu", "family": "dipole layers between amorphous silica and largely crystalline hafnia", "design": {"dopant": "Tl", "codopant": "Lu", "share": 25}, "added_cations_1e14_per_cm2": {"Lu": 1.81, "Tl": 5.44}, "method": "Learned potentials made this structure. NEP89 quenched the two films, and PET-MAD relaxed them, and then, with every mass set to 25 u, melted the middle of the stack at 5000 K, held it at 3200 K for 4.5 ps, cooled it to 1400 K in 9 ps and then to 100 K, and relaxed it. r²SCAN at 500 eV (PAW, Γ point, dipole correction) then relaxed it for up to 12 steps, towards 0.12 eV/Å. Atoms tagged 0 stayed where the potentials put them, and those tagged 2 moved as one body. The undoped stacks' and crystalline oxides' values were calculated beforehand in the DFT code, with the same PAW files. A threshold shift is the vacuum step of a blank, which is the same stack with a layer of HfO₂, less this stack's.", "check_against_measurements": "This method missed its check: for six elements, differences between mean shifts were 0.32 V off, where 0.25 was allowed and predicting no change gives 0.44. That supports a large change's direction, and not its size. The other quantities are unchecked. No measured shift was compared for Lu. No measured shift was compared for Tl.", "limits": "There is no silicon channel, gate metal or fixed charge, and the layer was put at the interface by hand. The potentials have no explicit long-range electrostatics. PET-MAD's energies favour large dipoles more than r²SCAN's do, so it probably exaggerates differences between layers. The slab's free faces can set its gap. The melt's height is fixed by an assumed volume for each oxide, which the added thickness mostly repeats.", "note": "This is one small glass. Its step scatters from glass to glass by 0.6 to 1.2 V, depending on the layer, so only the mean of many is a prediction. A state's shares are as the DFT code divides it among the atoms, and another division would give other shares.", "zero_of_the_shifts": "The blank only adds HfO₂ to HfO₂, which should shift nothing, yet its vacuum step lies 0.26 ± 0.05 V from that of the stack with no layer, for an unknown cause. So the zero of these shifts is unsure by about that much, and those from the blank were mostly more negative than the measured ones.", "threshold_shift_of_all_cells_V": {"mean": -0.872, "standard_error": 0.071, "cells": 125, "mean_from_the_stack_with_no_layer": -0.607}, "r2SCAN": {"vacuum_step_hafnia_less_silica_eV": -1.329, "slab_gap_eV": 3.713, "highest_filled_state_shares": {"O": 0.67, "Si": 0.03, "Hf": 0.0, "Tl": 0.3, "Lu": 0.0}, "lowest_empty_state_shares": {"O": 0.3, "Si": 0.02, "Hf": 0.02, "Tl": 0.67, "Lu": 0.0}, "threshold_shift_V": 0.378, "largest_force_left_eV_per_angstrom": 0.079, "dopants": {"Lu": {"effective_coordination_number": 5.64, "oxygen_bond_angstrom": 2.205, "share_of_its_oxygens_on_Si": 0.0, "share_of_its_oxygens_on_Hf": 1.0}, "Tl": {"effective_coordination_number": 3.68, "oxygen_bond_angstrom": 2.737, "share_of_its_oxygens_on_Si": 0.63, "share_of_its_oxygens_on_Hf": 0.53}}, "Si_O_Si_bridges": 44, "oxygens_on_one_Si": 8, "O_O_bonds": 0}, "structure_from_the_learned_potentials": {"cell_angstrom": [10.5, 10.5, 29.0], "elements": "O O O O Si O O Si O O O Si O O Si O O Si O O O O O O O O O O Si O Si O Si O O Si O Si O O O O Si O Si O O Si O O Si Si Si O O Si O O O O O Si Si O Si Si O Si Si Si O O O O O O O O O O Hf Hf Hf Hf Hf O Hf O O Hf Hf O O O O O O O O Hf O O O Hf Hf O Hf O O Hf Hf O Hf O O Hf O O O O O O Hf O O Hf Hf Hf O O Hf Hf Hf O Hf O O O O O O O O O O Tl Tl Lu Lu O O O O Tl Tl Tl O Tl", "tags": "01000010101100001000110010110110011101110110101010101000111111100011011021212121222121112212122222112212122111122221211112211211211122221111122111111111111111", "positions_angstrom": [[1.927, 1.31, 7.588], [6.003, 8.639, 13.872], [3.949, 4.829, 5.816], [0.362, 1.265, 5.467], [1.901, 1.433, 5.955], [4.692, 8.739, 5.332], [6.418, 4.722, 10.394], [2.369, 4.428, 5.946], [0.456, 2.385, 12.553], [0.579, 6.617, 7.39], [2.63, 6.329, 10.148], [4.898, 7.485, 13.442], [9.398, 4.539, 7.168], [5.057, 4.369, 8.017], [8.849, 8.543, 6.012], [2.846, 0.21, 5.44], [0.073, 9.075, 11.632], [0.757, 1.27, 8.704], [10.086, 7.746, 5.291], [2.122, 8.178, 5.811], [9.571, 0.916, 11.279], [0.364, 6.597, 11.733], [7.41, 8.107, 5.379], [7.438, 3.297, 8.393], [5.107, 2.553, 9.809], [5.612, 6.641, 6.626], [4.733, 7.915, 9.431], [2.614, 8.756, 10.773], [5.364, 5.053, 6.586], [1.608, 4.44, 11.509], [3.192, 0.949, 12.495], [6.166, 9.104, 7.451], [8.04, 3.655, 6.916], [2.881, 2.338, 11.7], [0.179, 5.251, 9.503], [9.18, 8.442, 9.147], [9.86, 1.13, 7.9], [0.102, 0.755, 12.559], [3.692, 0.898, 14.025], [0.853, 2.552, 9.781], [2.357, 2.89, 5.393], [8.452, 9.843, 9.532], [9.648, 7.706, 11.83], [6.804, 4.389, 6.105], [1.399, 2.873, 11.31], [1.598, 4.3, 7.402], [3.543, 8.126, 14.102], [5.981, 8.136, 6.143], [7.031, 1.258, 10.826], [1.528, 5.65, 5.192], [5.456, 1.12, 10.454], [9.491, 1.085, 6.312], [6.025, 3.768, 9.183], [8.904, 10.156, 5.861], [3.611, 9.394, 7.638], [0.962, 7.053, 5.873], [9.016, 7.672, 13.296], [0.323, 8.395, 9.223], [8.779, 7.462, 10.43], [1.242, 0.151, 9.735], [4.523, 0.515, 11.641], [8.2, 0.13, 10.942], [3.656, 7.531, 10.566], [8.875, 8.168, 7.586], [4.966, 9.235, 8.529], [0.256, 5.11, 7.906], [4.542, 7.211, 11.866], [1.214, 5.735, 10.675], [3.306, 9.262, 6.039], [1.128, 9.206, 10.374], [5.315, 0.049, 9.298], [8.444, 2.309, 6.092], [2.462, 6.517, 23.746], [2.156, 2.386, 19.131], [2.458, 1.268, 23.749], [4.488, 8.446, 19.2], [5.96, 8.957, 23.805], [9.708, 2.498, 19.458], [4.207, 1.307, 21.795], [2.438, 0.022, 20.193], [9.46, 5.146, 22.275], [4.21, 2.56, 23.379], [0.711, 7.809, 23.376], [4.199, 9.718, 15.077], [7.709, 7.81, 23.376], [2.589, 9.668, 16.147], [5.833, 9.636, 18.359], [9.337, 0.022, 20.115], [7.709, 1.31, 21.794], [0.71, 2.559, 23.377], [0.725, 1.158, 19.659], [2.46, 8.958, 23.808], [9.854, 0.18, 13.852], [0.711, 4.031, 21.988], [0.706, 1.308, 21.793], [2.46, 3.708, 23.806], [9.458, 6.514, 23.747], [7.707, 6.559, 21.792], [2.493, 5.334, 20.204], [8.026, 9.594, 14.144], [5.958, 6.516, 23.747], [9.46, 3.705, 23.8], [9.082, 2.953, 16.457], [2.462, 10.396, 22.28], [7.381, 1.981, 16.429], [5.96, 1.267, 23.749], [5.96, 5.146, 22.276], [6.051, 0.378, 20.113], [7.325, 8.324, 18.767], [7.92, 6.652, 19.668], [3.904, 1.64, 19.683], [7.709, 9.282, 21.989], [5.96, 10.396, 22.279], [9.46, 8.954, 23.8], [5.96, 3.708, 23.803], [7.856, 1.376, 19.737], [4.208, 6.557, 21.79], [8.894, 8.908, 15.896], [5.994, 5.721, 20.018], [1.706, 0.214, 12.472], [4.93, 3.239, 19.38], [4.21, 4.03, 21.989], [4.209, 7.808, 23.377], [0.614, 10.39, 18.094], [7.418, 2.911, 18.543], [7.71, 2.56, 23.377], [4.007, 6.543, 19.54], [5.922, 4.357, 18.158], [4.21, 9.28, 21.99], [9.412, 5.223, 20.15], [9.318, 3.996, 18.164], [0.756, 6.219, 19.492], [9.461, 10.396, 22.277], [0.714, 9.282, 21.99], [2.46, 5.145, 22.276], [7.709, 4.032, 21.988], [7.794, 5.416, 18.056], [4.246, 0.489, 18.123], [5.982, 3.376, 16.393], [5.228, 6.056, 14.102], [4.507, 5.744, 17.77], [9.46, 1.264, 23.749], [0.709, 6.557, 21.792], [2.179, 7.41, 18.738], [9.758, 7.588, 19.15], [1.168, 1.329, 15.742], [0.371, 7.575, 15.075], [2.61, 9.418, 18.232], [9.216, 9.293, 17.977], [7.606, 0.419, 17.877], [7.184, 0.739, 14.914], [0.43, 5.084, 17.916], [5.506, 9.216, 16.482], [3.268, 5.32, 15.646], [5.119, 4.114, 12.509], [7.093, 6.676, 15.685], [7.817, 9.667, 12.134], [8.563, 4.18, 11.225]]}, "structure_after_r2SCAN": {"cell_angstrom": [10.5, 10.5, 29.0], "elements": "O O O O Si O O Si O O O Si O O Si O O Si O O O O O O O O O O Si O Si O Si O O Si O Si O O O O Si O Si O O Si O O Si Si Si O O Si O O O O O Si Si O Si Si O Si Si Si O O O O O O O O O O Hf Hf Hf Hf Hf O Hf O O Hf Hf O O O O O O O O Hf O O O Hf Hf O Hf O O Hf Hf O Hf O O Hf O O O O O O Hf O O Hf Hf Hf O O Hf Hf Hf O Hf O O O O O O O O O O Tl Tl Lu Lu O O O O Tl Tl Tl O Tl", "tags": "01000010101100001000110010110110011101110110101010101000111111100011011021212121222121112212122222112212122111122221211112211211211122221111122111111111111111", "positions_angstrom": [[1.927, 1.31, 7.588], [5.962, 8.567, 13.833], [3.949, 4.829, 5.816], [0.362, 1.265, 5.467], [1.901, 1.433, 5.955], [4.692, 8.739, 5.332], [6.409, 4.683, 10.404], [2.369, 4.428, 5.946], [0.414, 2.326, 12.589], [0.579, 6.617, 7.39], [2.618, 6.279, 10.17], [4.913, 7.382, 13.458], [9.398, 4.539, 7.168], [5.057, 4.369, 8.017], [8.849, 8.543, 6.012], [2.846, 0.21, 5.44], [0.014, 9.073, 11.616], [0.757, 1.27, 8.704], [10.086, 7.746, 5.291], [2.122, 8.178, 5.811], [9.526, 0.902, 11.279], [0.329, 6.612, 11.711], [7.41, 8.107, 5.379], [7.438, 3.297, 8.393], [5.078, 2.541, 9.773], [5.612, 6.641, 6.626], [4.708, 7.917, 9.438], [2.583, 8.711, 10.788], [5.364, 5.053, 6.586], [1.502, 4.423, 11.558], [3.129, 0.938, 12.458], [6.166, 9.104, 7.451], [8.04, 3.655, 6.916], [2.828, 2.349, 11.712], [0.169, 5.238, 9.499], [9.164, 8.459, 9.139], [9.86, 1.13, 7.9], [0.046, 0.688, 12.557], [3.559, 0.837, 14.002], [0.814, 2.539, 9.798], [2.357, 2.89, 5.393], [8.428, 9.861, 9.505], [9.592, 7.696, 11.794], [6.804, 4.389, 6.105], [1.332, 2.853, 11.34], [1.598, 4.3, 7.402], [3.493, 7.882, 14.12], [5.981, 8.136, 6.143], [7.003, 1.281, 10.827], [1.528, 5.65, 5.192], [5.43, 1.124, 10.448], [9.491, 1.085, 6.312], [6.017, 3.754, 9.175], [8.904, 10.156, 5.861], [3.611, 9.394, 7.638], [0.962, 7.053, 5.873], [8.913, 7.63, 13.23], [0.306, 8.408, 9.22], [8.744, 7.459, 10.386], [1.25, 0.14, 9.722], [4.48, 0.536, 11.628], [8.155, 0.126, 10.921], [3.64, 7.497, 10.576], [8.875, 8.168, 7.586], [4.966, 9.235, 8.529], [0.256, 5.11, 7.906], [4.519, 7.151, 11.874], [1.185, 5.718, 10.688], [3.306, 9.262, 6.039], [1.11, 9.204, 10.383], [5.326, 0.034, 9.311], [8.444, 2.309, 6.092], [1.823, 6.462, 23.651], [1.532, 2.352, 19.09], [1.819, 1.213, 23.654], [3.879, 8.352, 18.997], [5.321, 8.902, 23.709], [9.1, 2.45, 19.375], [3.568, 1.253, 21.699], [1.802, -0.046, 20.099], [8.822, 5.091, 22.179], [3.571, 2.506, 23.283], [0.072, 7.755, 23.281], [3.755, 9.613, 15.037], [7.07, 7.755, 23.281], [2.096, 9.501, 16.016], [5.232, 9.62, 18.308], [8.73, -0.018, 20.036], [7.07, 1.255, 21.698], [0.072, 2.505, 23.282], [0.106, 1.106, 19.569], [1.822, 8.903, 23.713], [9.802, 0.1, 13.85], [0.073, 3.976, 21.893], [0.067, 1.254, 21.697], [1.822, 3.654, 23.711], [8.82, 6.459, 23.651], [7.068, 6.505, 21.696], [1.859, 5.279, 20.114], [7.824, 9.52, 14.1], [5.32, 6.462, 23.651], [8.822, 3.651, 23.704], [8.539, 2.918, 16.404], [1.824, 10.341, 22.184], [6.87, 1.91, 16.339], [5.321, 1.213, 23.654], [5.321, 5.092, 22.18], [5.432, 0.339, 20.017], [6.713, 8.308, 18.724], [7.273, 6.606, 19.556], [3.282, 1.6, 19.596], [7.071, 9.228, 21.893], [5.321, 10.342, 22.184], [8.822, 8.899, 23.704], [5.322, 3.653, 23.708], [7.261, 1.351, 19.65], [3.569, 6.503, 21.694], [8.526, 8.717, 15.84], [5.362, 5.649, 19.906], [1.659, 0.173, 12.395], [4.345, 3.155, 19.242], [3.571, 3.976, 21.894], [3.571, 7.754, 23.281], [0.01, 10.362, 17.975], [6.828, 2.899, 18.472], [7.072, 2.506, 23.282], [3.372, 6.456, 19.404], [5.326, 4.306, 18.028], [3.571, 9.226, 21.894], [8.76, 5.158, 20.049], [8.702, 3.982, 18.116], [0.128, 6.177, 19.416], [8.823, 10.341, 22.182], [0.075, 9.228, 21.895], [1.822, 5.091, 22.181], [7.071, 3.978, 21.892], [7.171, 5.416, 17.904], [3.592, 0.426, 18.05], [5.438, 3.308, 16.264], [5.367, 5.962, 14.064], [3.844, 5.622, 17.662], [8.822, 1.209, 23.654], [0.07, 6.502, 21.697], [1.54, 7.364, 18.661], [9.127, 7.538, 19.111], [0.615, 1.417, 15.755], [0.379, 7.639, 15.097], [1.988, 9.363, 18.144], [8.624, 9.221, 17.899], [7.062, 0.393, 17.812], [7.074, 0.741, 14.797], [-0.193, 5.056, 17.836], [5.131, 9.456, 16.367], [3.225, 5.023, 15.285], [5.161, 4.002, 12.473], [7.655, 6.025, 15.067], [7.739, 9.634, 12.071], [8.582, 4.06, 11.184]]}, "run_times": ["melt and quench of 2 cells with the learned potential PET-MAD, 64 runs (158 atoms): 1,978 to 5,809 s each on 4 vCPUs (AMD EPYC, Intel Xeon).", "r²SCAN relaxation, 126 runs (158 atoms): 113 to 1,008 s each on 16 vCPUs (AMD EPYC, Intel Xeon).", "HSE06 single point, 3 runs (158 atoms): 393 to 486 s each on 16 vCPUs (AMD EPYC)."]}